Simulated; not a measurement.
{"formula": "BiPtGaO6", "space_group": "P-31c", "property": "relaxed structure and formation energy", "method": {"name": "r²SCAN", "program": "dft", "known_error": "On oxides and halides in our tests, it missed measured formation enthalpies by 0.07 eV per atom and volumes by 1% on average. Its competing phases and elements may have used any of our builds. Put on one zero, their energies agreed within 0.13 meV per atom in nine of ten, but about one magnetic run in fifty ended in another state."}, "notes": ["A learned potential took the relaxation's first steps, and DFT finished it. No distortion of lower symmetry was looked for, except any that an order of spins or orbitals brings, so the crystal may be unstable against one.", "The values with spin–orbit coupling rest on a further run, with no atom moved. All the others leave it out. In our tests on four compounds of Pb, formation energies lay 0.12 eV per atom below measured enthalpies on average without the coupling, and 0.03 below with it.", "The hull is built from a list of measured and predicted phases of these elements, in the same method. Most of those were relaxed by a learned potential and then loosely by DFT, which in a few left the potential's cell as it was.", "In our tests the cohesive energies of 22 transition metals missed by 0.4 eV per atom on average, and a compound carries its elements' errors in proportion.", "Without spin–orbit coupling, which lowers free atoms of Tl, Pb, Bi and Po, the cohesive energy is too high.", "Our list of phases has no other structure of this formula, so none was compared."], "values": {"formation_energy_eV_per_atom": -1.12, "energy_above_hull_meV_per_atom": 87, "cohesive_energy_eV_per_atom": 4.21, "band_gap_eV": 0.0, "states_at_fermi_level_per_eV_per_atom": null, "unenhanced_sommerfeld_coefficient_mJ_per_K2_per_mol_of_atoms": null, "density_g_per_cm3": 9.14, "volume_Å3_per_atom": 11.5, "magnetic_order": "none", "formation_energy_with_spin_orbit_eV_per_atom": -1.079, "band_gap_with_spin_orbit_eV": 0.0, "states_at_fermi_level_with_spin_orbit_per_eV_per_atom": null, "dimensions_of_bonding": 3, "is_polar": false, "nearest_neighbours_Å": {"Ga–O": 1.96, "Pt–O": 1.99, "Bi–O": 2.18}, "neighbours": {"Bi": "6 O at 2.18 Å [BiO₆ octahedron]", "Pt": "6 O at 1.99 Å [PtO₆ octahedron, angles 82 to 94°]", "Ga": "6 O at 1.96 Å [GaO₆ octahedron, angles 84 to 93°]", "O": "1 Ga at 1.96 Å, 1 Pt at 1.99 Å and 1 Bi at 2.18 Å"}, "shortest_distances_of_other_pairs_Å": {"Pt–Ga": 2.96, "Bi–Pt": 3.73, "Bi–Ga": 3.73}, "lowest_mixture_of_other_formulas": [{"formula": "Bi3Pt3O11", "space_group": "Pn-3", "share_of_atoms": 0.63, "formation_energy_eV_per_atom": -0.992, "structure_is_from": "the Materials Project"}, {"formula": "Ga2O3", "space_group": "C2/m", "share_of_atoms": 0.278, "formation_energy_eV_per_atom": -2.087, "structure_is_from": "the Materials Project"}, {"formula": "O2", "space_group": "C2/m", "share_of_atoms": 0.093, "formation_energy_eV_per_atom": -0.028, "structure_is_from": "the Materials Project"}], "energy_above_that_mixture_meV_per_atom": 87}, "structure": {"cell": {"a": 5.127, "c": 9.09}, "sites": [["Bi", "2b", 0, 0, 0], ["Pt", "2c", "1/3", "2/3", 0.25], ["Ga", "2d", "2/3", "1/3", 0.25], ["O", "12i", -0.0034, 0.3525, 0.1319]], "relaxed_in": "r²SCAN", "before_relaxation": {"source": "a calculated one from the Alexandria database", "space_group": "P-31c", "cell": {"a": 5.234, "c": 9.459}, "sites": [["Bi", "2b", 0, 0, 0], ["Pt", "2c", "1/3", "2/3", 0.25], ["Ga", "2d", "2/3", "1/3", 0.25], ["O", "12i", 0.0007, 0.3627, 0.1351]]}}, "notes_on_the_results": {"notes": ["Through its 6 O, Bi shares corners with 6 Pt and 6 Ga. Through its 6 O, Pt shares edges with 3 Ga, and corners with 6 Bi. Through its 6 O, Ga shares edges with 3 Pt, and corners with 6 Bi.", "The formation energy is relative to rhombohedral Bi, fcc Pt, α-Ga and O₂ molecules.", "No lower state came from starting with parallel or opposed spins.", "It has no gap, as the valence and conduction bands overlap, by at least 0.61 eV.", "With spin–orbit coupling it has no gap, as the valence and conduction bands overlap by at least 0.42 eV. Without it there is none, as they overlap by at least 0.61 eV. The two overlaps come from different k-points, so a change in them needn't all be the coupling's.", "No value is given for the states at the Fermi level or the Sommerfeld coefficient, since the states vary too steeply with energy there for an average to describe them."]}, "run_times": {"relaxation_and_ground_state": ["The learned potential PET-MAD, first guess at the structure, which DFT may not use (18 atoms): 12 s on 4 vCPUs (AMD EPYC).", "r²SCAN single point, 6 runs (18 atoms): from 13 s (48 k-points, spin-polarised) to 31 s (144 k-points, spin-polarised, light settings) on 4 vCPUs, summing to 1.9 min.", "r²SCAN single point, 4 runs: from 11 s (18 atoms, 600 k-points) to 16 s (36 atoms, 72 k-points, spin-polarised, light settings) on 16 vCPUs, summing to 54 s.", "r²SCAN relaxation (18 atoms, 256 k-points, 6 steps): 9 s on 16 vCPUs (AMD EPYC).", "r²SCAN single point with band energies, 3 runs (18 atoms, 320 k-points): from 8 s (bands at 18 k-points) to 14 s (bands at 474 k-points) on 16 vCPUs (AMD EPYC), summing to 34 s.", "r²SCAN single point with density of states (18 atoms, 144 k-points, 1,152-point k-mesh for the density of states): 9 s on 16 vCPUs (AMD EPYC).", "r²SCAN+SOC single point with density of states (18 atoms, 144 k-points, 1,152-point k-mesh for the density of states): 24 s on 16 vCPUs (AMD EPYC).", "r²SCAN+SOC single point with band energies (18 atoms, 144 k-points, bands at 11 k-points): 20 s on 16 vCPUs (AMD EPYC).", "Together these used 49 vCPU-minutes."]}}